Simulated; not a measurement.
{"formula": "KCl", "space_group": "Fm-3m", "property": "the electronic and static permittivities, Born charges and optical vibrations at Γ", "method": {"name": "the dielectric response, starting from the crystal as relaxed in HSE06", "program": "our DFT code", "run_in": "HSE06", "as_run": ["Our DFT code calculated the response to a field and the vibrations at Γ by perturbation theory in HSE06, for the relaxed crystal."], "by_quantity": ["birefringence: HSE06, of the electrons alone, at long wavelengths; in size", "refractive index: HSE06, of the electrons alone, at long wavelengths"], "in_general": "Perturbation theory gives the electronic permittivity and, except in most magnets, the Born charges. Where it can't take the ground state's functional, another stands in. Harmonic vibrations give the ions' part. Against measurements, r²SCAN's electronic permittivity was typically 5% off (HSE06's 2%), at worst 31% high or 66% low, and the top frequency 3%. Across 120 crystals, r²SCAN's static permittivity was typically 4% off below 20, and 21% above. Our DFT code gives the electrons' response and force constants. A repeat uses VASP. Our own scripts take slopes where runs give only forces or Berry phases, impose symmetry and sum rules, find the modes, and apply Gonze and Lee's formulas."}, "notes": ["Our DFT code calculated the response to a field and the vibrations at Γ by perturbation theory in HSE06, for the relaxed crystal."], "structure": {"cell": {"a": 6.344}, "sites": [["K", "4a", 0, 0, 0], ["Cl", "4b", 0.5, 0.5, 0.5]], "relaxed_in": "HSE06", "starting_structure": "a measured one from the Crystallography Open Database"}, "values": {"electronic_permittivity": 2.19, "static_permittivity": 5.2, "refractive_index": 1.481, "birefringence": 0, "lowest_optical_vibration_at_Γ_in_cm⁻¹": 131, "highest_vibration_at_Γ_without_the_longitudinal_shift_in_cm⁻¹": 131, "highest_vibration_at_Γ_with_the_longitudinal_shift_in_cm⁻¹": 203}, "notes_on_the_results": {"notes": ["Electronic permittivity ε∞, with the ions held: 2.19. Well below the gap and above the vibrations, the mean gives a refractive index of 1.481.", "Born charges in e, as means over directions: K +1.12, Cl −1.12.", "Static permittivity, with the ions free and the cell held: 5.23. The ions' part comes from the vibration at 131 cm⁻¹, whose kinetic energy is 52% Cl and 48% K.", "Optical vibrations at Γ, without the longitudinal shift, in cm⁻¹: 131* (×3). Those marked * are infrared-active. With the field that a long polar wave brings, the highest frequency in any direction is 203 cm⁻¹."]}, "run_times": {"this_calculation": ["Our DFT code, HSE06 DFPT Γ-point phonons with their ground state (2 atoms, 5×5×5 k-mesh): 11 s on 16 vCPUs (Intel Xeon).", "Our DFT code, HSE06 single point (2 atoms, 4×4×4 k-mesh): 2 s on 16 vCPUs (Intel Xeon).", "Our DFT code, HSE06 DFPT permittivity and Born charges with their ground state (2 atoms, 4×4×4 k-mesh, 4×4×4 k-mesh for the field's response in a reduced basis, 3×3×3 k-mesh for the exact exchange in that response): 46 s on 16 vCPUs (Intel Xeon).", "Together these used 16 vCPU-minutes."]}}